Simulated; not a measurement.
{"material": "amorphous SiO₂/largely crystalline HfO₂ with an oxide layer of 50% La and 50% Lu, at 3.6×10¹⁴ cations/cm²", "family": "thinner and thicker dipole layers between amorphous silica and largely crystalline hafnia", "design": {"dopant": "Lu", "codopant": "La", "share": 50, "cations": 4}, "added_cations_1e14_per_cm2": {"La": 1.81, "Lu": 1.81}, "method": "Learned potentials made this structure. NEP89 quenched the two films, and PET-MAD relaxed them, and then, with every mass set to 25 u, melted the middle of the stack at 5000 K, held it at 3200 K for 4.5 ps, cooled it to 1400 K in 9 ps and then to 100 K, and relaxed it. r²SCAN at 500 eV (PAW, Γ point, dipole correction) then relaxed it for up to 12 steps, towards 0.12 eV/Å. Atoms tagged 0 stayed where the potentials put them, and those tagged 2 moved as one body. The undoped stacks' and crystalline oxides' values were calculated beforehand in the DFT code, with the same PAW files. A threshold shift is the vacuum step of a blank, which is the same stack with a layer of HfO₂, less this stack's. The blank's layer has as many cations as this one. What HSE06 adds to the blank is taken from a blank with eight. No cell was tested for whether bonds still join the silica to the hafnia.", "check_against_measurements": "At this dose the method failed its check. With La, Al and Y, mean shifts from the blank were 0.165 V off, where predicting no shift gives 0.166, though the three came out in the measured order. From the stack with no layer, which wasn't the check's zero, they were 0.05 V off. The measured values were interpolated or scaled from other doses, and the other elements and quantities are unchecked at this one. Measured with La alone, in other stacks: −55 mV for each 10¹⁴/cm² (Suarez-Segovia et al., IEEE Electron Device Letters), and −0.35 V from a cap of unknown dose (Sato et al., VLSI Symposium 2008). No measured shift was compared for Lu.", "limits": "There is no silicon channel, gate metal or fixed charge, and the layer was put at the interface by hand. The potentials have no explicit long-range electrostatics. PET-MAD's energies favour large dipoles more than r²SCAN's do, so it probably exaggerates differences between layers. The slab's free faces can set its gap. The melt's height is fixed by an assumed volume for each oxide, which the added thickness mostly repeats.", "note": "This is one small glass. Its step scatters from glass to glass by 0.6 to 1.2 V, depending on the layer, so only the mean of many is a prediction. A state's shares are as the DFT code divides it among the atoms, and another division would give other shares.", "zero_of_the_shifts": "The blank only adds HfO₂ to HfO₂, which should shift nothing, yet its vacuum step lies 0.21 ± 0.05 V from that of the stack with no layer, for an unknown cause. So the zero of these shifts is unsure by about that much, and those from the blank were mostly more negative than the measured ones.", "threshold_shift_of_all_cells_V": {"mean": -0.319, "standard_error": 0.07, "cells": 128, "mean_from_the_stack_with_no_layer": -0.106}, "r2SCAN": {"vacuum_step_hafnia_less_silica_eV": -1.424, "slab_gap_eV": 3.835, "highest_filled_state_shares": {"O": 0.95, "Si": 0.0, "Hf": 0.05, "La": 0.01, "Lu": 0.0}, "lowest_empty_state_shares": {"O": 0.39, "Si": 0.0, "Hf": 0.6, "La": 0.01, "Lu": 0.0}, "threshold_shift_V": 0.305, "largest_force_left_eV_per_angstrom": 0.041, "dopants": {"La": {"effective_coordination_number": 4.69, "oxygen_bond_angstrom": 2.394, "share_of_its_oxygens_on_Si": 0.5, "share_of_its_oxygens_on_Hf": 0.7}, "Lu": {"effective_coordination_number": 4.49, "oxygen_bond_angstrom": 2.138, "share_of_its_oxygens_on_Si": 0.4, "share_of_its_oxygens_on_Hf": 0.6}}, "Si_O_Si_bridges": 42, "oxygens_on_one_Si": 12, "O_O_bonds": 0}, "HSE06_on_that_structure": {"vacuum_step_hafnia_less_silica_eV": -1.556, "slab_gap_eV": 4.824}, "structure_from_the_learned_potentials": {"cell_angstrom": [10.5, 10.5, 28.0], "elements": "O O O O Si O O Si O O O Si O O Si O O Si O O O O O O O O O O Si O Si O Si O O Si O Si O O O O Si O Si O O Si O O Si Si Si O O Si O O O O O Si Si O Si Si O Si Si Si O O O O O O O O O O O Hf Hf O Hf Hf O O O O O O O O O O O O O Hf O Hf O Hf O O O Hf O O O O Hf O O O O O Hf O Hf O Hf Hf Hf Hf Hf Hf Hf Hf O O O Hf Hf O O Hf O O O Hf O Hf La O Lu La O O O Lu O O", "tags": "1011110101001111001100110100100110001000100101010101011100000001010010011121111122212121112221212222221212111222111122121121111121221222222211121111111111", "positions_angstrom": [[1.284, 1.848, 9.992], [8.316, 8.392, 5.447], [4.018, 8.274, 13.588], [0.928, 0.068, 11.956], [1.369, 1.585, 11.598], [1.269, 4.861, 11.557], [6.318, 6.711, 5.269], [4.386, 2.176, 11.741], [1.421, 1.264, 5.523], [6.441, 0.102, 10.366], [6.534, 1.057, 5.948], [5.37, 5.598, 5.96], [4.006, 9.799, 10.252], [4.02, 5.169, 9.684], [8.901, 7.543, 10.837], [0.21, 2.557, 12.228], [9.181, 1.003, 5.589], [1.27, 0.757, 8.82], [9.916, 8.774, 16.9], [8.025, 0.521, 12.493], [0.269, 9.429, 5.724], [5.67, 9.144, 5.756], [8.307, 7.087, 12.256], [3.417, 7.589, 8.938], [2.613, 5.385, 7.564], [5.984, 6.436, 13.361], [7.86, 4.992, 8.125], [8.038, 2.604, 7.306], [5.295, 7.802, 12.811], [3.978, 0.631, 5.724], [2.709, 4.539, 6.18], [9.247, 6.31, 9.902], [3.621, 8.258, 10.377], [3.137, 3.019, 6.477], [5.168, 0.045, 8.021], [8.206, 8.943, 8.348], [1.126, 9.794, 9.516], [0.126, 0.5, 6.106], [1.202, 4.577, 5.587], [2.591, 0.856, 7.893], [5.438, 1.178, 12.513], [9.595, 8.329, 7.769], [6.825, 8.054, 6.03], [4.642, 7.346, 11.303], [2.78, 1.459, 6.392], [4.534, 1.82, 10.121], [8.992, 4.563, 5.785], [2.57, 6.151, 16.853], [10.44, 6.802, 5.795], [2.836, 1.83, 12.153], [10.389, 5.257, 6.268], [1.013, 9.231, 11.029], [3.793, 6.082, 8.404], [10.187, 8.404, 11.354], [9.61, 3.856, 10.131], [6.562, 0.09, 11.998], [3.939, 5.173, 5.292], [8.042, 10.459, 7.782], [7.034, 8.044, 7.659], [0.086, 0.824, 7.719], [4.993, 6.322, 7.361], [9.786, 8.22, 6.154], [7.77, 4.099, 6.775], [8.126, 8.657, 9.935], [9.235, 4.966, 8.994], [5.043, 0.367, 9.592], [6.305, 4.276, 6.117], [5.329, 0.082, 6.398], [10.355, 4.113, 11.597], [7.97, 1.132, 6.67], [10.423, 5.112, 7.902], [2.236, 8.192, 11.235], [9.446, 5.377, 17.174], [4.859, 0.102, 19.01], [5.706, 7.067, 22.677], [9.837, 7.104, 19.018], [1.988, 1.836, 17.038], [4.42, 3.56, 19.118], [7.844, 3.979, 14.981], [4.525, 1.99, 17.082], [8.468, 1.816, 20.915], [1.748, 8.812, 22.303], [4.335, 0.064, 21.204], [1.924, 0.047, 18.834], [9.582, 3.566, 21.204], [5.499, 5.386, 18.624], [5.747, 5.31, 20.721], [3.998, 5.336, 17.201], [1.626, 4.786, 16.787], [6.769, 6.705, 17.868], [8.148, 7.062, 22.729], [2.896, 0.063, 22.728], [3.219, 5.314, 20.916], [4.649, 9.064, 16.923], [0.455, 7.065, 22.675], [7.364, 1.428, 17.573], [5.706, 3.563, 22.679], [0.498, 8.812, 20.718], [2.896, 3.563, 22.731], [1.748, 5.313, 22.303], [8.147, 0.063, 22.728], [7.0, 8.812, 22.305], [8.663, 0.243, 15.146], [1.748, 1.811, 22.304], [1.743, 3.53, 18.993], [0.496, 5.314, 20.717], [9.867, 0.025, 18.962], [0.417, 5.188, 18.576], [4.555, 7.122, 19.159], [3.219, 1.815, 20.915], [8.47, 8.813, 20.914], [8.468, 5.314, 20.913], [8.612, 7.234, 17.253], [0.815, 8.768, 13.965], [9.888, 1.854, 16.96], [3.192, 0.125, 15.172], [8.147, 3.565, 22.731], [5.746, 1.805, 20.721], [3.061, 3.408, 17.519], [0.496, 1.804, 20.719], [0.67, 1.737, 18.59], [7.537, 9.084, 17.793], [6.999, 1.812, 22.305], [5.682, 8.698, 18.469], [2.544, 8.795, 14.84], [7.802, 5.674, 13.795], [0.838, 8.829, 18.448], [5.798, 1.971, 18.6], [4.333, 3.565, 21.208], [3.335, 0.14, 17.118], [2.896, 7.063, 22.729], [5.747, 8.811, 20.721], [9.724, 3.515, 19.051], [9.585, 0.064, 21.202], [6.999, 5.313, 22.306], [3.219, 8.813, 20.914], [0.456, 3.565, 22.673], [4.334, 7.065, 21.204], [5.706, 0.064, 22.677], [0.455, 0.064, 22.675], [1.956, 9.105, 16.826], [8.781, 0.085, 17.139], [8.37, 6.994, 15.144], [9.585, 7.064, 21.202], [9.214, 8.921, 13.825], [4.574, 3.707, 12.119], [3.376, 5.274, 11.574], [8.818, 2.155, 13.893], [6.78, 3.847, 18.335], [1.812, 6.84, 18.164], [6.318, 9.07, 12.586], [8.458, 3.468, 17.17], [2.691, 6.876, 15.486], [9.191, 4.501, 12.689]]}, "structure_after_r2SCAN": {"cell_angstrom": [10.5, 10.5, 28.0], "elements": "O O O O Si O O Si O O O Si O O Si O O Si O O O O O O O O O O Si O Si O Si O O Si O Si O O O O Si O Si O O Si O O Si Si Si O O Si O O O O O Si Si O Si Si O Si Si Si O O O O O O O O O O O Hf Hf O Hf Hf O O O O O O O O O O O O O Hf O Hf O Hf O O O Hf O O O O Hf O O O O O Hf O Hf O Hf Hf Hf Hf Hf Hf Hf Hf O O O Hf Hf O O Hf O O O Hf O Hf La O Lu La O O O Lu O O", "tags": "1011110101001111001100110100100110001000100101010101011100000001010010011121111122212121112221212222221212111222111122121121111121221222222211121111111111", "positions_angstrom": [[1.275, 1.878, 9.967], [8.316, 8.392, 5.447], [3.98, 8.448, 13.594], [0.905, 0.128, 11.92], [1.363, 1.638, 11.575], [1.263, 4.926, 11.571], [6.318, 6.711, 5.269], [4.386, 2.224, 11.704], [1.421, 1.264, 5.523], [6.422, 0.129, 10.335], [6.534, 1.057, 5.948], [5.37, 5.598, 5.96], [3.949, 9.856, 10.213], [4.03, 5.204, 9.704], [8.884, 7.563, 10.806], [0.223, 2.619, 12.23], [9.181, 1.003, 5.589], [1.27, 0.757, 8.82], [9.403, 8.974, 16.76], [8.066, 0.592, 12.397], [0.269, 9.429, 5.724], [5.67, 9.144, 5.756], [8.233, 7.128, 12.206], [3.388, 7.595, 8.914], [2.613, 5.385, 7.564], [5.844, 6.517, 13.305], [7.86, 4.992, 8.125], [8.038, 2.604, 7.306], [5.226, 7.933, 12.782], [3.978, 0.631, 5.724], [2.709, 4.539, 6.18], [9.233, 6.331, 9.876], [3.569, 8.312, 10.334], [3.137, 3.019, 6.477], [5.168, 0.045, 8.021], [8.206, 8.943, 8.348], [1.109, 9.8, 9.511], [0.126, 0.5, 6.106], [1.202, 4.577, 5.587], [2.591, 0.856, 7.893], [5.457, 1.245, 12.474], [9.595, 8.329, 7.769], [6.825, 8.054, 6.03], [4.613, 7.459, 11.28], [2.78, 1.459, 6.392], [4.528, 1.868, 10.087], [8.992, 4.563, 5.785], [2.049, 6.352, 16.706], [10.44, 6.802, 5.795], [2.84, 1.869, 12.117], [10.389, 5.257, 6.268], [0.978, 9.267, 11.039], [3.793, 6.082, 8.404], [10.155, 8.424, 11.335], [9.615, 3.882, 10.148], [6.585, 0.165, 11.959], [3.939, 5.173, 5.292], [8.042, 10.459, 7.782], [7.034, 8.044, 7.659], [0.086, 0.824, 7.719], [4.993, 6.322, 7.361], [9.786, 8.22, 6.154], [7.77, 4.099, 6.775], [8.097, 8.679, 9.928], [9.235, 4.966, 8.994], [5.021, 0.403, 9.578], [6.305, 4.276, 6.117], [5.329, 0.082, 6.398], [10.355, 4.167, 11.614], [7.97, 1.132, 6.67], [10.423, 5.112, 7.902], [2.207, 8.232, 11.224], [8.901, 5.56, 17.069], [4.288, 0.298, 18.811], [5.137, 7.289, 22.514], [9.303, 7.319, 18.861], [1.426, 2.056, 16.882], [3.859, 3.779, 18.969], [7.596, 4.055, 14.828], [3.976, 2.228, 16.944], [7.899, 2.038, 20.752], [1.179, 9.034, 22.141], [3.766, 0.286, 21.042], [1.35, 0.289, 18.699], [9.013, 3.788, 21.041], [4.96, 5.6, 18.47], [5.178, 5.532, 20.558], [3.462, 5.529, 17.068], [1.08, 5.007, 16.632], [6.23, 6.9, 17.696], [7.579, 7.284, 22.567], [2.327, 0.285, 22.565], [2.65, 5.536, 20.753], [4.06, 9.208, 16.721], [-0.114, 7.287, 22.513], [6.804, 1.62, 17.417], [5.137, 3.785, 22.516], [-0.071, 9.034, 20.556], [2.327, 3.785, 22.569], [1.179, 5.535, 22.141], [7.578, 0.285, 22.565], [6.431, 9.034, 22.142], [8.268, 0.318, 15.017], [1.179, 2.033, 22.141], [1.191, 3.746, 18.842], [-0.073, 5.536, 20.555], [9.294, 0.264, 18.798], [-0.126, 5.402, 18.426], [4.004, 7.336, 18.993], [2.65, 2.037, 20.752], [7.901, 9.035, 20.752], [7.899, 5.536, 20.751], [8.092, 7.43, 17.111], [0.728, 8.896, 13.836], [9.338, 2.059, 16.74], [2.761, 0.395, 15.066], [7.578, 3.787, 22.568], [5.177, 2.027, 20.559], [2.508, 3.627, 17.375], [-0.073, 2.026, 20.557], [0.092, 1.961, 18.427], [6.974, 9.264, 17.59], [6.43, 2.034, 22.143], [5.114, 8.896, 18.271], [2.418, 8.976, 14.766], [7.666, 5.753, 13.684], [0.321, 9.044, 18.274], [5.248, 2.195, 18.443], [3.764, 3.787, 21.045], [2.785, 0.394, 17.01], [2.327, 7.285, 22.566], [5.178, 9.033, 20.558], [9.177, 3.705, 18.892], [9.016, 0.286, 21.04], [6.43, 5.535, 22.143], [2.65, 9.035, 20.752], [-0.113, 3.787, 22.511], [3.765, 7.287, 21.042], [5.137, 0.286, 22.514], [-0.114, 0.286, 22.513], [1.474, 9.316, 16.687], [8.216, 0.268, 16.99], [8.105, 7.111, 15.031], [9.016, 7.286, 21.04], [9.104, 9.011, 13.785], [4.576, 3.754, 12.096], [3.38, 5.347, 11.603], [8.798, 2.252, 13.915], [6.218, 4.044, 18.184], [1.282, 7.048, 18.006], [6.31, 9.154, 12.576], [7.907, 3.655, 17.022], [2.247, 7.026, 15.326], [9.185, 4.575, 12.691]]}, "run_times": ["melt and quench of 2 cells with the learned potential PET-MAD, 64 runs (154 atoms): 2,233 to 4,545 s each on 4 vCPUs (AMD EPYC, Intel Xeon).", "r²SCAN relaxation, 128 runs (154 atoms): 103 to 852 s each on 16 vCPUs (AMD EPYC, Intel Xeon).", "HSE06 single point, 4 runs (154 atoms): 422 to 694 s each on 16 vCPUs (AMD EPYC)."]}